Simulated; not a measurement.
{"film": "amorphous InGaZnO₄ (cooled at 270 K/ps)", "defect": "an oxygen vacancy", "series": "Oxygen vacancies in amorphous InGaZnO₄ (cooled at 270 K/ps), from site to site", "method": "Plane-wave PAW DFT in our DFT code, at the one k-point (¼, ¼, ¼) and at the film's own fixed lattice. r²SCAN found the structures, with the middle of a smooth cutoff at 330 eV in the searches and then at 540 eV. HSE06, DD-PBE0 and HISS are single points at those structures, at 510 eV. DD-PBE0 has 1/ε∞ = 0.279 of exact exchange, by the film's calculated ε∞, and HISS is a double range-separated hybrid. An even number of electrons was relaxed without spin, and then tested for a lower magnetic state in r²SCAN, but in the hybrids only at saddles with a narrow gap. \"HSE06, relaxed\" is no single point, but has each structure converged again in HSE06. At each charge DFT relaxed starting structures about the site, and for a full shell that stayed there a learned potential proposed more. The lowest form at the site was taken, which needn't be the lowest in the cell. Where hops were searched, it then settled, step by step, into any lower minimum that it reaches with its electrons kept, either over less than 0.2 eV or, if that minimum is no hop away, by a way no higher than its lowest hop. Values are for the settled form unless they say otherwise. A vacancy lies at that O site of the perfect film which is left over when all O are matched to those by the least movement, so it can move while trapped electrons stay on some of the same metals. An ionised one often settles at another site, and its main level then includes that move. Annealing, which wasn't done, would let an ionised one find lower sites and the glass close up further about it, and so raise its levels. A formation energy has the Fermi level at the conduction edge, counts O from ½O₂ and H from ½H₂ at rest, and has Kumagai and Oba's correction for a charge's images. A level (q/q′) is the Fermi level at which those charges tie. Levels are counted from the same method's conduction edge in the perfect cell, with its atoms at rest, so a negative one is in the gap and a positive one in the band. That edge is at Γ, from a 2×2×2 mesh. Electrons that spread over more than a quarter of the atoms are the band's, and give no value. Atoms' shares and charges, lengths and harmonic wavenumbers are r²SCAN's. A free energy adds the ideal gas and three modes for each atom that comes or goes, and no other change in the film's vibrations or edges. To see whether the glass itself had relaxed, each full shell's form was undone, with any missing O put back in the best of up to 25 holes. A form one hop away wasn't, and may include such a gain. It's the end of one of the lowest few hops, and others may end lower. In, Ga and Zn count as bonded to O within 2.65, 2.35 and 2.5 Å, and to H within 2.45, 2.2 and 2.25. A bond to O is broken or made if it passes that by 0.15 Å on both sides. Coordinates are in Å from the O, the vacant site, the H or the middle of two H.", "film's_making": "The film is modelled by 8 cubic, periodic and stoichiometric cells of 168 atoms, with no surface and no hydrogen of their own. A learned potential cooled each from a melt, at 270 K/ps from 1,900 to 700 K, at no pressure. r²SCAN relaxed the cells to zero pressure, though a cube keeps a shear stress of about 1 GPa, and aged them: it put a vacancy (neutral, and +2) or a proton at each O, or a hydride beside each metal atom, relaxed, undid that and relaxed again, and kept any form that was over 0.04 eV lower with no O–O or metal–metal bond. A wider search can still find lower ones. A sputtered or ALD film isn't made so, and its structure may differ.", "known_errors": "At 34 sites r²SCAN's search was repeated with twice the effort and another seed. Of their 60 forms, 49 kept their energy within 0.05 eV. Seven came out lower, by up to 0.4 eV (about 30% of r²SCAN's gap), and four higher, by up to 0.75. Forms in five compositions were relaxed again in cells eight times as large, in r²SCAN at the lower cutoff and with no new search. Some bare vacancies then gave their electrons to the band, and fell by 0.4 to 1.5 eV (30% of r²SCAN's gap or more), so the small cell can hold forms that a film wouldn't. They were all three neutral ones whose filled level lay within 0.3 eV of the conduction edge, three of 13 from there to 0.7, and seven of nine at +1 within 0.6, but none of 13 deeper forms. With electrons kept at the defect, 39 levels moved by 0.05 eV (root mean square; 4% of that gap), and 81 formation energies by 0.06, but 20 others, in which more than five atoms move over 0.5 Å, by 0.18 (15%). At the same structures, 16 r²SCAN levels differed in VASP by 0.04 eV, and 40 formation energies by 0.07 (root mean squares; 3 and 5% of the gap). From each method's conduction edge, 29 levels lay on average 0.57 eV higher in r²SCAN than in the RPA with G₀W₀'s edge, and 0.40 higher in HSE06 (19 and 14% of G₀W₀'s gap). DD-PBE0's and HISS's differed from the RPA's by 2 and 5% of it (root mean squares), though their gaps are 17% wider. Where the ionised vacancy barely stays at its site, how far it settles depends on the search. ", "lab_check": "We found no measured thermodynamic level or formation energy of this defect in an amorphous film, so those and their trends with composition are unchecked. In crystalline ZnO, each method makes the vacancy deep, with no stable +1 charge, as is observed. Its filled level's depth there was 32% (1.0 eV) less than its absorption peak's energy in HSE06, which misses our bar of 0.8 eV, and 9 to 11% less in DD-PBE0 and HISS. With no bar set, 53 neutral vacancies' filled levels in amorphous InGaZnO₄ were compared with the mean optical depths of states in two sorts of transistor, which were put down to vacancies only by comparison with DFT. On average HSE06's were 17 and 31% too shallow, DD-PBE0's 36 and 13% too deep, and HISS's within 15%. HSE06's gap of amorphous InGaZnO₄ is 21% under measured ones, and DD-PBE0's and HISS's are 8 to 9% over.", "cell": {"atoms": "In24 Ga24 Zn24 O96", "side_Å": 12.91, "film's_density_g/cm³": 5.75}, "site": "cell 5, site 122 (InGa2Zn), an O that was chosen at random, apart from its cell's others, but its defect then led to a lower form of the cell, in which it needn't be a typical one", "that_O_in_the_perfect_film": {"its_metals_(and_how_many_O_each_has)": "Ga at 1.85 Å (5 O), Ga at 1.92 Å (5 O), In at 2.16 Å (5 O), Zn at 2.39 Å (5 O)", "Bader_charge_e": -1.32, "electron's_potential_energy_over_the_mean_at_O_eV": 0.17, "atoms_within_3.5_Å_xyz": "O 0.00 0.00 0.00; Ga 1.61 -0.34 0.85; Ga -0.25 1.81 -0.60; In -1.27 -0.87 -1.51; Zn -1.14 0.48 2.05; O -0.67 1.03 -2.27; O 0.54 -0.44 2.57; O -0.63 2.28 1.23; O 2.86 -0.08 -0.85; O -0.29 -2.69 -1.32; O 2.41 1.20 1.44; O -2.99 0.16 -0.89; O -2.36 -1.07 1.77; O 2.10 -2.17 1.08; O 1.18 2.97 -0.66"}, "cell's_gap_eV": {"r²SCAN": 1.23, "HSE06": 2.39, "DD-PBE0": 3.37, "HISS": 3.26, "HSE06, relaxed": 2.45}, "calculated_static_permittivity_in_the_correction": 12.3, "charges": [{"charge": "+2", "starting_structures": "28, of which 2 went to another place or bonding", "film's_change": {"furthest_move": "O by 0.81 Å", "move_over_0.5_Å": "2 O and 1 Zn", "bonds_broken": "1 In–O and 1 Zn–O", "bonds_made": "1 In–O and 1 Zn–O"}, "atoms_within_3.5_Å_xyz": "O -0.31 0.73 -1.76; Ga 1.90 -0.43 0.90; In -1.60 -0.94 -1.17; Ga -0.30 2.16 -0.67; O 0.55 -0.28 2.21; Zn -1.26 0.48 2.01; O -0.67 2.19 1.13; O -2.07 -1.11 1.03; O -0.28 -2.54 -1.23; O 2.80 -0.15 -0.81; O 2.61 1.22 1.28; O 2.20 -2.26 1.08; O 1.20 3.17 -0.61; O -3.32 0.22 -1.07", "formation_energy_eV": {"r²SCAN": 3.52, "HSE06": 3.76, "DD-PBE0": 4.64, "HISS": 4.81, "HSE06, relaxed": 3.82}, "of_which_the_images'_correction_in_r²SCAN_eV": 0.47, "a_lower_form_one_hop_away": {"hop": "the vacancy moves", "barrier_in_r²SCAN_eV": 0.38, "formation_energy_eV": {"r²SCAN": 2.19, "HSE06": 2.37, "DD-PBE0": 3.22, "HISS": 3.28, "HSE06, relaxed": 2.43}}}, {"charge": "+1", "starting_structures": "6, of which 6 gave electrons to the conduction band", "no_form": "r²SCAN found none here, and the hybrids weren't tried."}, {"charge": "0", "starting_structures": "35, of which 6 gave electrons to the conduction band", "trapped_electrons": {"of_the_highest_filled_level": "Ga with 4 O has 18% (and gains 0.55 e), In with 3 O has 17% (and gains 0.63 e)", "closest_of_those_metals": "Ga–In at 2.74 Å, against 3.76 in the perfect film"}, "film's_change": {"furthest_move": "In by 1.01 Å", "move_over_0.5_Å": "1 In and 1 Zn", "bonds_broken": "1 In–O and 1 Zn–O", "bonds_made": "1 Zn–O"}, "atoms_within_3.5_Å_xyz": "In -0.83 -0.68 -0.62; Ga 1.49 -0.33 0.80; O -0.36 0.98 -1.99; Ga -0.21 2.23 -0.69; O -0.62 2.24 1.13; Zn -1.19 0.59 2.22; O 0.47 -0.40 2.53; O -2.77 0.12 -0.82; O -0.30 -2.58 -1.29; O 2.37 1.18 1.39; O 2.87 -0.07 -0.90; O -2.28 -1.07 1.69; O 2.15 -2.17 1.11", "trapped_electrons'_Kohn–Sham_level_eV": {"r²SCAN": -0.8, "HSE06": -1.44, "DD-PBE0": -2.32, "HISS": -1.98, "HSE06, relaxed": -1.54}, "formation_energy_eV": {"r²SCAN": 4.01, "HSE06": 3.77, "DD-PBE0": 3.85, "HISS": 4.25, "HSE06, relaxed": 3.72}}], "level_(+2/0)_from_the_conduction_edge_eV": {"r²SCAN": 0.24, "HSE06": 0.01, "DD-PBE0": -0.4, "HISS": -0.28, "HSE06, relaxed": -0.05}, "that_level_with_the_lower_forms_one_hop_away_eV": {"r²SCAN": 0.91, "HSE06": 0.7, "DD-PBE0": 0.31, "HISS": 0.49, "HSE06, relaxed": 0.65}, "stable_charge_at_the_conduction_edge,_before_any_hop": {"r²SCAN": "+2", "HSE06": "+2", "DD-PBE0": "0", "HISS": "0", "HSE06, relaxed": "0"}, "those_methods_agree_on_it": false, "notes": ["Adding this defect and undoing it lowered the cell by 1.76 eV in r²SCAN, so the search began again from the lower cell, in which the chosen O may have moved, and all values are counted from that.", "In DD-PBE0, HISS and relaxed HSE06, the other charge is the stable one after that hop."], "note_on_the_runs": "A run of rough relaxations has up to four, with the time of all and the steps of the longest.", "run_times": ["rough r²SCAN relaxations of a search, in our DFT code, 124 runs (167 to 168 atoms): 45 to 977 s each on 8 vCPUs (AMD EPYC, Intel Xeon).", "relaxations with a learned potential, and not DFT, 8 runs (167 atoms): 3 to 9 s each on one shared H100.", "r²SCAN relaxation and single point, in our DFT code, 6 runs (167 to 168 atoms): 180 to 277 s each on 8 vCPUs (AMD EPYC).", "single points in HSE06, DD-PBE0, HISS, with the search for lower states, in our DFT code, 3 runs (167 to 168 atoms): 37 to 50 s each on one H200.", "HSE06 relaxation and single point, in our DFT code, 3 runs (167 to 168 atoms): 20 to 26 s each on one H200.", "rough r²SCAN relaxations of a search, in our DFT code, 3 runs (167 atoms): 263 to 415 s each on 4 vCPUs (AMD EPYC, Intel Xeon).", "the molecule O₂ in each method, in our DFT code (2 atoms): 69 s on one H200.", "r²SCAN force constants by finite differences, in our DFT code (168 atoms): 197 s on 8 vCPUs (AMD EPYC).", "single points in r²SCAN, HSE06, DD-PBE0, HISS, with the search for lower states, in our DFT code (168 atoms): 135 s on one H200.", "single points in HSE06, with the search for lower states, in our DFT code (168 atoms): 40 s on one H200."]}